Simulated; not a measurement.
{"formula": "BaTb2S4", "space_group": "Pnma", "property": "point defect", "of": {"defect": "Mg on Tb's site", "site": ["Tb", "4c", 0.0697, 0.25, 0.392]}, "method": {"name": "r²SCAN+rVV10 supercell at one k-point, searched from several starting structures in PBEsol, corrected for its size, and set against HSE06's band edges", "program": "VASP 6.6.1, with our DFT code for the band edges and the permittivity, and pydefect 0.10.1 for the correction", "known_error": "Twenty-four acceptors' levels were 0.26 eV from measured ones on average, and mostly too deep; formation energies were 0.5 eV off for Schottky and Frenkel pairs, nearly all in halides, and a like calculation of neutral oxygen vacancies was 0.8 eV off."}, "notes": ["This Mg has no valence electron left to give once the defect's charge is −1, so at +1 the further holes are on the host's atoms. Only the nearest neighbours are listed, so longer bonds may be left out. HSE06 often makes so wide a gap too narrow, by a few tenths of an eV or, in the widest, by over 2 eV, so levels may lie further from one edge or both than is given, and one just inside the true gap may be missed. The edges' error also passes into the formation energies of charged states, and of those with a shallow or localised carrier.", "The remaining notes are on the crystal's structure and ground state.", "Tb is calculated as trivalent, with its 4f electrons held in the core, so their moment and levels are left out. Its PAW file is pslibrary's, regenerated with an added f projector that was set by agreement with VASP.", "The gap in r²SCAN+rVV10 is usually too narrow, but the 4f levels that are left out, above all Pr's and Tb's, can really lie inside a wide gap, and make the real one narrower still."], "caution": "Some of these results are doubtful; see the notes after them.", "values": {"host_band_gap_eV": 2.58, "stable_charges": [1, -1], "further_charges_may_be_stable": true, "transition_levels": [{"charges": "+1/-1", "above_valence_band_eV": 0.47, "below_conduction_band_eV": 2.11}], "formation_energy_with_fermi_level_at_valence_band_top_eV": {"+1": 0.81, "-1": 1.74}, "formation_energy_with_fermi_level_in_mid_gap_eV": 0.45, "growth_for_these_energies": {"favours_the_defect": "most", "chemical_potentials_from_elements_at_0_K_eV": {"Mg": -3.21, "Tb": -6.04}, "in_equilibrium_with": ["solid BaS from the Materials Project", "solid BaS₃ from the Materials Project", "solid MgS from the Materials Project"]}}, "structure": {"cell": {"a": 12.22, "b": 4.044, "c": 14.525}, "sites": [["Ba", "4c", 0.2432, 0.25, 0.1614], ["Tb", "4c", 0.0697, 0.25, 0.392], ["Tb", "4c", 0.0781, 0.25, 0.8979], ["S", "4c", 0.0808, 0.25, 0.5781], ["S", "4c", 0.2916, 0.25, 0.8345], ["S", "4c", 0.3737, 0.25, 0.5229], ["S", "4c", 0.4791, 0.25, 0.2827]], "relaxed_in": "r²SCAN+rVV10", "starting_structure": "a calculated one from the Materials Project"}, "ground_state": {"method": "r²SCAN+rVV10", "program": "our DFT code", "energy_above_hull_meV_per_atom": 0, "magnetic_order_without_4f_moments": "none"}, "notes_on_the_results": {"notes": ["Charges from +1 to −1 were calculated, in a supercell of 84 atoms whose images lie 12.1 Å apart. There, at one mean-value k-point, away from Γ, VASP relaxed ten defect structures with PBEsol, and then, with r²SCAN+rVV10, the best at each charge that the defect held. A relaxation stops, often at its first step in the second functional, once it is predicted to gain under 4 meV more in the first or 8 meV in the second, and that gain is counted. One that runs out of steps may have up to 50 meV left. The size correction (after Kumagai and Oba) uses a static permittivity of 13.7 to 15.5 by axis. Of two sites it is on the one that is lowest at a charge of −1, by 0.13 eV in PBEsol. Its other charges were started only there, and on another site its levels may differ.", "Aligned by the mean electrostatic potential, HSE06's valence-band top lies 0.36 eV below r²SCAN+rVV10's, and its conduction-band bottom 0.18 eV above r²SCAN+rVV10's, whose gap is 2.04 eV with the supercell's settings. The 4f electrons of Tb are held in the core, so any band edge, level or trapping that they would bring is left out. Unless it is said below, a deep level stays put while those edges move, so its depth changes by that edge's shift.", "The level (+1/−1) takes more than one electron at once, but there the charge 0 lies 0.07 eV higher with its hole self-trapped (and its self-interaction taken out), so near that a negative U isn't shown.", "At a charge of −1, it has 6 S at 2.61 to 2.78 Å, where Tb had 6 S at 2.71 to 2.77 Å. At a charge of +1, it has 6 S at 2.46 to 2.79 Å, where Tb had 6 S at 2.71 to 2.77 Å, and lies 0.5 Å off the site, and 2 S atoms have moved 0.7 to 0.8 Å towards the defect's site, and two S have formed a bond of 2.13 Å.", "The following capture's numbers are only for information, and aren't settled, since one of its two states is never stable. At a charge of 0 the defect can capture an electron from the conduction-band bottom, which frees 2.18 eV. The atoms then move, by 4.4 amu^½ Å in mass-weighted distance, and give 0.89 eV to phonons, so the emission peaks at 1.29 eV. Of that relaxation, 0.16 eV is the correction for the cell's size, mostly for the ions' polarisation beyond it. The motion and its forces are only those within the cell. By the forces that set off that motion, the phonons' mean energy is 27 meV, and so the Huang–Rhys factor is 33. That makes the band 0.36 eV wide at half its height in the cold, and 0.53 eV at 300 K. The two states' parabolas cross 0.47 eV up, which is the classical barrier to capture without light. Any error in HSE06's gap passes into these energies. This capture is at the level (0/−1), 0.40 eV above the valence-band top and 2.18 eV below the conduction-band bottom. That isn't among the levels above, since the state at a charge of 0 misses being stable by 0.07 eV where it comes nearest. In that state the hole traps itself. It is shared by two S, which close from 3.57 to 3.03 Å and hold 39% and 35% of its orbital.", "With the Fermi level at the valence-band top, the formation energy is 1.34 eV at a charge of 0. By these runs that charge is never stable.", "With the Fermi level less than 0.84 eV below the conduction-band bottom its energy is below zero, so it would form until it had pushed the Fermi level back."]}, "run_times": {"this_property": ["Our DFT code, r²SCAN single point (28 atoms, 12 k-points): 29 s on 4 vCPUs (Intel Xeon).", "Our DFT code, r²SCAN single point (28 atoms, 81 k-points): 12 s on 16 vCPUs (Intel Xeon).", "Our DFT code, r²SCAN single point with band energies (28 atoms, 12 k-points, bands at 45 k-points): 22 s on 16 vCPUs (Intel Xeon).", "Our DFT code, r²SCAN single point with band energies, 2 runs (28 atoms, bands at 4 k-points): 35 s (24 k-points) and 40 s (12 k-points) on 4 vCPUs (Intel Xeon).", "Our DFT code, HSE06 single point (28 atoms, 12 k-points): 2.6 min on 32 vCPUs (Intel Xeon).", "Our DFT code, r²SCAN DFPT Γ-point phonons, permittivity and Born charges with their ground state (28 atoms, 24 k-points, 160-point k-mesh for the field's response in a reduced basis): 34 min on 16 vCPUs (Intel Xeon).", "pydefect, finite-size charge corrections, 17 runs: 2 to 5 s each on 4 vCPUs (AMD EPYC), summing to 47 s.", "Its runs, timed or not, include those on the perfect crystal, and any on an element, but not those behind its hull of competing phases."]}}